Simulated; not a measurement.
{"formula": "Pd5Bi2Se2", "space_group": "C2/m", "property": "band gap", "method": {"name": "HSE06, without phonons or spin–orbit coupling, but for the values that name the coupling", "program": "dft", "known_error": "In our tests HSE06 closed several narrow gaps, of up to 0.3 eV, and an optical one of 0.75 eV. A zero can also be false where the real crystal has a lower symmetry."}, "notes": ["The calculation keeps the crystal's symmetry, so it could miss a gap that needs orbitals or charges to order, or atoms to pair."], "structure": {"cell": {"a": 14.827, "b": 3.898, "c": 7.449, "beta": 109.92}, "sites": [["Pd", "2a", 0, 0, 0], ["Pd", "4i", 0.0589, 0, 0.3925], ["Pd", "4i", 0.4231, 0, 0.1709], ["Bi", "4i", 0.3659, 0, 0.7747], ["Se", "4i", 0.1515, 0, 0.7327]], "relaxed_in": "r²SCAN", "starting_structure": "a calculated one from the Alexandria database"}, "values": {"band_gap_eV": 0.0, "band_gap_with_spin_orbit_eV": 0.0}, "ground_state": {"method": "r²SCAN", "program": "dft", "energy_above_hull_meV_per_atom": 82, "band_gap_eV": 0.0, "band_gap_with_spin_orbit_eV": 0.0, "magnetic_order": "none"}, "notes_on_the_results": {"notes": ["When HSE06 is made self-consistent with spin–orbit coupling, there is still no gap."]}, "run_times": {"this_property": ["HSE06 single point with band energies (9 atoms, 80 k-points, bands at 10 k-points): 40 s on 16 vCPUs (Intel Xeon).", "HSE06 single point (9 atoms, 80 k-points): 63 s on 16 vCPUs (Intel Xeon).", "r²SCAN+SOC single point with band energies (9 atoms, 144 k-points, with a search for the band edges over many further k-points): 29 s on 16 vCPUs (Intel Xeon).", "HSE06+SOC single point with band energies (9 atoms, 80 k-points, bands at 5 k-points): 5.2 min on 32 vCPUs (Intel Xeon).", "Together these used 3.3 vCPU-hours."]}}